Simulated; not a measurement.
{"material": "Fm-3m Co₂MnAl(111) on I4/mmm MoSi₂(110)", "family": "joints between two conductors", "design": {"substrate": "MoSi2", "film": "Co2MnAl", "fit": 1}, "method": "One abrupt interface between two stoichiometric slabs in vacuum, at 0 K, with the film strained to the substrate. Indices are on the axes of each space group's standard setting. Each crystal was relaxed beforehand in r²SCAN+rVV10 in VASP. The learned potential PET-MAD ranked its faces and endings, and with D3 chose the arrangement, and but for magnetic metals and some other magnets set the film's thinning and inner displacements and each slab's far face, which DFT holds as they are. r²SCAN+rVV10 in our DFT code (PAW, 480 eV, dipole correction) relaxed up to 6 Å on each side of the interface, and the same atoms of each slab alone, for up to three pairs of endings. The values are those of the pair with the highest work of separation less the cost of its two cuts, which is the potential's less what the bare slabs gain in DFT.", "check_against_measurements": {"summary": "The works were compared with published values for 30 pairs. The 6 pairs of solid elements, whose values rest on estimated surface energies, were 0.27 J/m² off (root mean square), but the 24 of a metal on a carbide, nitride or boride, mostly measured as liquid drops and then raised by 28% (the median by which the solid metals' calculated surface energies exceed their liquids' measured surface tensions), were 1.3 J/m² too high on average, and their differences hardly beat predicting none (1.15 against 1.26 J/m²). The work functions of 41 faces, nearly all of elements, were 0.31 eV off, and 0.11 eV too low on average. Works between other compounds, and the distance, are unchecked. About a fifth of the library was added after this comparison: most of its magnets, ordered alloys and semimetals, every crystal of over 24 atoms, and those with Pr, Nd or a noble gas.", "properties": {"work of separation": {"bar": "missed, with an error in a change of 1.18 J/m², against a bar of 0.45 and 1.44 for predicting no change", "least_change_taken_as_resolved": "1.45 J/m²"}, "contact potential": {"bar": "missed, with an error in a change of 0.41 eV, against a bar of 0.30 and 0.82 for predicting no change", "least_change_taken_as_resolved": "0.45 eV"}}}, "warnings": ["r²SCAN often makes a magnetic metal's moments too large, as it may Co₂MnAl's.", "Nothing tests how far the two crystals would react in time, or whether this interface could be grown. Other faces, endings or oxygen contents can give very different values."], "substrate": {"formula": "MoSi2", "space_group": "I4/mmm", "lattice_lengths_A": [3.198, 3.198, 7.817], "face": "(110)", "cells_in_the_ending": 1, "outer_planes_before_relaxing": "MoSi₂, MoSi₂ at 2.3 Å", "on_the_relaxed_bare_face": "each element's outermost atom lies at a depth of 0.0 Å for Si and 0.1 Å for Mo", "bare_work_function_eV": 4.17}, "film": {"formula": "Co2MnAl", "space_group": "Fm-3m", "lattice_lengths_A": [5.646, 5.646, 5.646], "face": "(111)", "cells_in_the_ending": 1, "outer_planes_before_relaxing": "Co, Mn at 0.8 Å, Co at 1.6 Å, Al at 2.4 Å", "on_the_relaxed_bare_face": "each element's outermost atom lies at a depth of 0.0 Å for Co, 0.8 Å for Mn and 2.4 Å for Al", "note": "The lattice lengths are the unstrained crystal's, and the bare levels the strained film's.", "bare_work_function_eV": 4.17}, "fit": "4 cells of Co₂MnAl(111) on 3 of MoSi₂(110), with [1-10] along [001], in 53.0 Å² and 118 atoms; the film is strained by −1.9% and −2.1% in the plane and +2.2% along its normal", "values": {"work_of_separation_J_per_m2": 4.51, "shortest_distance_across_A": 2.16, "contact_potential_eV": 0.0}, "standard_errors": {"work_of_separation_J_per_m2": 0.43, "contact_potential_eV": 0.1, "shortest_distance_across_A": 0.09}, "definitions": {"work_of_separation_J_per_m2": "The energy to part the interface into two relaxed slabs, with the film still strained.", "shortest_distance_across_A": "The shortest distance between an atom of the substrate and one of the film.", "contact_potential_eV": "The film's work function less the substrate's, on the bare faces that join.", "standard_errors": "Rough allowances for tied endings, a field in a slab, charge in r²SCAN's bands or a semimetal's gap on the k-mesh. They aren't statistical, and leave out the method's own error."}, "search": ["the learned potential PET-MAD, with D3's dispersion, relaxed 30 placings of 3 pairs of endings, and has a work of separation of 4.54 J/m² for this one", "MoSi₂ ends, before relaxing and in one cell of its face, in MoSi₂, MoSi₂ at 2.3 Å", "Co₂MnAl ends, before relaxing and in one cell of its face, in Co, Mn at 0.8 Å, Co at 1.6 Å, Al at 2.4 Å", "the potential has no spin, and was given Ni in place of Co and Cr in place of Mn", "in the search, magnetic Co₂MnAl kept its bulk's structure throughout"], "other_endings": ["in the same DFT with Co₂MnAl ending in Mn, Co at 0.8 Å, Al at 1.6 Å, Co at 2.4 Å, which ranks 1.15 J/m² behind: contact potential −0.20 eV and work of separation 3.65 J/m², with a bare work function of 3.97 eV for Co₂MnAl and Mn–Si nearest across (its joined cell's furthest atom, of Mn, moved 0.42 Å; less sure, for an unsettled relaxation)", "another pair of endings ties with the first, in this ranking or in the potential's alone, so its values could have come first"], "bonding": "shortest distance across 2.16 Å (Co–Mo, the film's atom first); contacts within 1.17 times their covalent radii and 0.7 Å of both atoms' shortest: Co–Mo 15.1 per nm² at 2.16–3.01 Å, Co–Si 11.3 per nm² at 2.19–2.23 Å, Mn–Mo 7.5 per nm² at 2.62–3.22 Å, Mn–Si 11.3 per nm² at 2.70–2.73 Å", "magnetism": ["bulk Co₂MnAl is ferromagnetic, with 0.8 µB on Co and 2.9 µB on Mn and 4.1 µB for each formula unit, which came lowest from 10 collinear starts in VASP's r²SCAN before it was relaxed, by 54 meV for each magnetic atom; longer and non-collinear orders weren't tried, and the real crystal's may differ", "in our DFT code's spheres, which differ from VASP's, its magnetic atoms nearest the interface have 2.6 to 2.8 µB on Mn and 0.1 to 0.2 µB on Co, against 3.0 µB on Mn and 1.8 µB on Co at the bare face; inside the slab they have 2.8 µB on Mn and 0.9 µB on Co", "with spins started as in the bulk, the joined cell has 66.7 µB, and its parts 77.3"], "moments_of_the_structures_atoms_bohr_magnetons": [0.01, 0.0, 0.0, 0.0, -0.0, -0.0, -0.0, -0.0, -0.0, -0.0, -0.0, -0.0, -0.01, 0.0, 0.0, -0.25, -0.02, -0.02, 0.01, -0.0, -0.0, 0.0, -0.0, -0.0, 0.0, 0.0, 0.0, -0.0, -0.0, -0.0, -0.03, -0.0, -0.0, -0.01, -0.02, -0.02, 0.01, 0.0, 0.0, 0.0, -0.0, -0.0, -0.0, -0.0, -0.0, -0.01, -0.0, -0.0, -0.03, 0.0, 0.0, -0.07, -0.02, -0.02, -0.1, 1.2, 2.99, 1.01, -0.09, 0.82, 2.8, 0.9, -0.09, 0.88, 2.84, 1.03, -0.08, 1.3, 2.82, 0.11, -0.1, 1.2, 2.99, 1.01, -0.09, 0.82, 2.8, 0.87, -0.09, 0.88, 2.82, 1.03, -0.08, 1.09, 2.82, 0.11, -0.1, 1.2, 2.99, 1.02, -0.09, 0.82, 2.79, 0.87, -0.09, 0.94, 2.81, 1.04, -0.07, 1.08, 2.72, -0.09, -0.1, 1.2, 2.99, 1.01, -0.09, 0.81, 2.8, 0.87, -0.09, 0.89, 2.82, 1.04, -0.08, 1.08, 2.63, -0.17], "structure": {"cell_A": [[-6.767, 3.915, 0.0], [-0.014, -7.829, 0.0], [0.0, 0.0, 40.32]], "symbols": "Mo Si Si Mo Si Si Mo Si Si Mo Si Si Mo Si Si Mo Si Si Mo Si Si Mo Si Si Mo Si Si Mo Si Si Mo Si Si Mo Si Si Mo Si Si Mo Si Si Mo Si Si Mo Si Si Mo Si Si Mo Si Si Al Co Mn Co Al Co Mn Co Al Co Mn Co Al Co Mn Co Al Co Mn Co Al Co Mn Co Al Co Mn Co Al Co Mn Co Al Co Mn Co Al Co Mn Co Al Co Mn Co Al Co Mn Co Al Co Mn Co Al Co Mn Co Al Co Mn Co Al Co Mn Co", "substrate_atoms": 54, "positions_from_the_learned_potential_A": [[-1.13, -1.95, 7.48], [-3.4, -0.64, 7.4], [-5.62, 0.65, 7.4], [-2.26, -3.91, 9.67], [-0.01, -2.6, 9.63], [-2.25, -1.31, 9.63], [-1.13, -1.96, 11.89], [-3.4, -0.65, 11.89], [-5.63, 0.65, 11.89], [-2.26, -3.92, 14.14], [-0.03, -2.59, 14.12], [-2.23, -1.32, 14.12], [-1.13, -1.96, 16.39], [-3.35, -0.68, 16.27], [-5.68, 0.67, 16.27], [-2.25, -3.9, 18.71], [-6.73, 1.26, 18.63], [-2.31, -1.29, 18.63], [-3.39, -5.87, 7.48], [-5.67, -4.55, 7.4], [-1.12, -7.18, 7.4], [-4.51, 0.0, 9.67], [-2.28, -6.52, 9.63], [-4.51, -5.22, 9.63], [-3.4, -5.87, 11.89], [-5.65, 3.27, 11.89], [-1.12, 0.65, 11.89], [-4.52, -0.0, 14.12], [-2.27, -6.52, 14.15], [-4.51, -5.22, 14.15], [-3.38, -5.85, 16.38], [-5.67, -4.54, 16.48], [-1.11, -7.18, 16.48], [-4.52, -0.0, 18.29], [-2.32, 1.23, 18.69], [-4.54, 2.51, 18.7], [-5.64, -1.95, 7.48], [-1.15, -4.55, 7.4], [-3.37, -3.26, 7.4], [-6.78, -3.91, 9.67], [-4.53, -2.6, 9.63], [-6.76, -1.31, 9.63], [-5.65, -1.96, 11.89], [-1.15, -4.56, 11.89], [-3.38, -3.27, 11.89], [-6.78, -3.91, 14.15], [-4.53, -2.61, 14.15], [-6.77, -1.31, 14.15], [-5.66, -1.98, 16.38], [-1.16, -4.57, 16.45], [-3.38, -3.28, 16.45], [-0.01, -0.02, 18.75], [-4.51, -2.5, 18.72], [-6.69, -1.25, 18.72], [-4.53, -3.92, 32.92], [-0.01, -0.01, 32.09], [-5.65, 1.95, 31.26], [-4.53, -3.92, 30.42], [-0.01, -0.01, 29.59], [-5.65, 1.95, 28.76], [-4.53, -3.92, 27.92], [-0.01, -0.01, 27.09], [-5.65, 1.95, 26.26], [-4.53, -3.92, 25.43], [-0.01, -0.01, 24.59], [-5.65, 1.95, 23.76], [-4.53, -3.92, 22.93], [-0.01, -0.01, 22.1], [-5.65, 1.95, 21.26], [-4.53, -3.92, 20.43], [-1.15, -5.88, 32.92], [-3.39, 1.95, 32.09], [-2.26, -0.01, 31.26], [-1.15, -5.88, 30.42], [-3.39, 1.95, 29.59], [-2.26, -0.01, 28.76], [-1.15, -5.88, 27.92], [-3.39, 1.95, 27.09], [-2.26, -0.01, 26.26], [-1.15, -5.88, 25.43], [-3.39, 1.95, 24.59], [-2.26, -0.01, 23.76], [-1.15, -5.88, 22.93], [-3.39, 1.95, 22.1], [-2.26, -0.01, 21.26], [-1.15, -5.88, 20.43], [-4.52, -0.01, 32.92], [-0.01, -3.92, 32.09], [-5.65, -1.97, 31.26], [-4.52, -0.01, 30.42], [-0.01, -3.92, 29.59], [-5.65, -1.97, 28.76], [-4.52, -0.01, 27.92], [-0.01, -3.92, 27.09], [-5.65, -1.97, 26.26], [-4.52, -0.01, 25.43], [-0.01, -3.92, 24.59], [-5.65, -1.97, 23.76], [-4.52, -0.01, 22.93], [-0.01, -3.92, 22.1], [-5.65, -1.97, 21.26], [-4.52, -0.01, 20.43], [-1.14, -1.97, 32.92], [-3.4, -1.97, 32.09], [-2.27, -3.92, 31.26], [-1.14, -1.97, 30.42], [-3.4, -1.97, 29.59], [-2.27, -3.92, 28.76], [-1.14, -1.97, 27.92], [-3.4, -1.97, 27.09], [-2.27, -3.92, 26.26], [-1.14, -1.97, 25.43], [-3.4, -1.97, 24.59], [-2.27, -3.92, 23.76], [-1.14, -1.97, 22.93], [-3.4, -1.97, 22.1], [-2.27, -3.92, 21.26], [-1.14, -1.97, 20.43]], "relaxed_positions_A": [[-1.13, -1.95, 7.48], [-3.4, -0.64, 7.4], [-5.62, 0.65, 7.4], [-2.26, -3.91, 9.67], [-0.01, -2.6, 9.63], [-2.25, -1.31, 9.63], [-1.13, -1.96, 11.89], [-3.4, -0.65, 11.89], [-5.63, 0.65, 11.89], [-2.26, -3.91, 14.15], [-0.02, -2.6, 14.14], [-2.24, -1.31, 14.14], [-1.13, -1.95, 16.39], [-3.37, -0.66, 16.34], [-5.66, 0.66, 16.34], [-2.24, -3.87, 18.63], [-6.76, 1.28, 18.66], [-2.29, -1.31, 18.66], [-3.39, -5.87, 7.48], [-5.67, -4.55, 7.4], [-1.12, -7.18, 7.4], [-4.51, 0.0, 9.67], [-2.28, -6.52, 9.63], [-4.51, -5.22, 9.63], [-3.4, -5.87, 11.89], [-5.65, 3.27, 11.89], [-1.12, 0.65, 11.89], [-4.52, -0.0, 14.13], [-2.27, -6.52, 14.17], [-4.52, -5.22, 14.17], [-3.4, -5.87, 16.4], [-5.67, -4.55, 16.49], [-1.12, -7.19, 16.49], [-4.52, 0.0, 18.48], [-2.31, 1.26, 18.69], [-4.52, 2.54, 18.69], [-5.64, -1.95, 7.48], [-1.15, -4.55, 7.4], [-3.37, -3.26, 7.4], [-6.78, -3.91, 9.67], [-4.53, -2.6, 9.63], [-6.76, -1.31, 9.63], [-5.65, -1.96, 11.89], [-1.15, -4.56, 11.89], [-3.38, -3.27, 11.89], [-6.78, -3.91, 14.15], [-4.53, -2.61, 14.16], [-6.77, -1.31, 14.16], [-5.65, -1.97, 16.4], [-1.15, -4.57, 16.44], [-3.39, -3.27, 16.44], [-0.02, -0.04, 18.78], [-4.48, -2.52, 18.71], [-6.72, -1.23, 18.7], [-4.53, -3.93, 32.72], [-0.0, -0.01, 31.89], [-5.65, 1.94, 31.05], [-4.53, -3.93, 30.22], [-0.0, -0.01, 29.39], [-5.65, 1.94, 28.56], [-4.53, -3.93, 27.72], [-0.0, -0.01, 26.89], [-5.65, 1.94, 26.06], [-4.53, -3.93, 25.24], [-0.0, -0.01, 24.41], [-5.65, 1.96, 23.58], [-4.53, -3.93, 22.79], [-0.0, -0.01, 21.79], [-5.66, 1.96, 21.07], [-4.47, -3.92, 20.4], [-1.14, -5.88, 32.72], [-3.39, 1.94, 31.89], [-2.26, -0.01, 31.05], [-1.14, -5.88, 30.22], [-3.39, 1.94, 29.39], [-2.26, -0.01, 28.56], [-1.14, -5.88, 27.72], [-3.39, 1.94, 26.89], [-2.26, -0.01, 26.06], [-1.14, -5.89, 25.24], [-3.39, 1.94, 24.41], [-2.25, -0.01, 23.58], [-1.14, -5.89, 22.79], [-3.41, 1.91, 21.88], [-2.24, -0.02, 21.07], [-1.17, -5.83, 20.4], [-4.52, -0.01, 32.72], [-0.01, -3.93, 31.89], [-5.65, -1.97, 31.05], [-4.52, -0.01, 30.22], [-0.01, -3.93, 29.39], [-5.65, -1.97, 28.56], [-4.52, -0.01, 27.72], [-0.01, -3.93, 26.89], [-5.65, -1.97, 26.06], [-4.52, -0.01, 25.28], [-0.01, -3.93, 24.42], [-5.66, -1.98, 23.58], [-4.52, -0.01, 22.94], [0.02, -3.93, 21.9], [-5.67, -2.0, 21.08], [-4.53, -0.03, 20.64], [-1.14, -1.97, 32.72], [-3.39, -1.97, 31.89], [-2.27, -3.93, 31.05], [-1.14, -1.97, 30.22], [-3.39, -1.97, 29.39], [-2.27, -3.93, 28.56], [-1.14, -1.97, 27.72], [-3.39, -1.97, 26.89], [-2.27, -3.93, 26.06], [-1.14, -1.97, 25.25], [-3.4, -1.97, 24.42], [-2.27, -3.93, 23.62], [-1.14, -1.97, 22.82], [-3.41, -1.94, 21.9], [-2.27, -3.93, 21.24], [-1.17, -2.03, 20.45]], "largest_force_eV_per_A": 0.038}, "run_times": ["structure search with the learned potential PET-MAD and D3 (118 atoms): 161 s on 16 vCPUs (AMD EPYC).", "r²SCAN+rVV10 relaxation of a slab in our DFT code, 2 runs (118 atoms): 6,433 to 8,799 s each on 16 vCPUs (Intel Xeon).", "r²SCAN+rVV10 relaxation of a slab in our DFT code, 7 runs (54 to 118 atoms): 62 to 7,907 s each on 16 vCPUs (Intel Xeon).", "r²SCAN+rVV10 single point of a slab in our DFT code, 2 runs (118 atoms): 579 to 1,288 s each on 60 vCPUs (AMD EPYC, Intel Xeon).", "r²SCAN+rVV10 single point of a slab in our DFT code, 3 runs (54 to 64 atoms): 71 to 1,272 s each on 16 vCPUs (Intel Xeon)."]}